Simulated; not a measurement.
{"formula": "ErZnAsO", "space_group": "P4/nmm", "property": "band gap", "method": {"name": "HSE06, without phonons or spin–orbit coupling", "program": "our DFT code", "known_error": "In our tests on six semiconductors with 4f electrons in the core, HSE06's gap was narrower than the measured one, mostly an edge of absorption, by 0.35 eV on average and by up to 0.6."}, "notes": ["HSE06's band edges were sought on its k-mesh, at points where the ground state's bands lie at or near their edges, and where its own levels pointed to a narrower gap. So a place that symmetry doesn't fix is usually taken from those bands, and is only rough.", "Real 4f levels can lie within the gap, and absorb light below it.", "Coordinates of k are in the reciprocal axes of the conventional cell.", "The remaining notes are on the crystal's structure and ground state.", "Er is calculated as trivalent, with its 4f electrons held in the core, so their moment and levels are left out. Its PAW file is pslibrary's, regenerated with an added f projector that was set by agreement with VASP."], "values": {"band_gap_eV": 1.74, "gap_type": "indirect, but nearly direct", "valence_top_at": "near k = (0.17, 0, 0)", "conduction_bottom_at": "Γ", "least_direct_gap_eV": 1.76, "least_direct_gap_at": "Γ"}, "structure": {"origin_choice": 2, "cell": {"a": 3.901, "c": 8.821}, "sites": [["Er", "2c", 0.25, 0.25, 0.3799], ["Zn", "2a", 0.75, 0.25, 0], ["As", "2c", 0.25, 0.25, 0.817], ["O", "2b", 0.75, 0.25, 0.5]], "relaxed_in": "r²SCAN", "starting_structure": "a calculated one from the Materials Project"}, "ground_state": {"method": "r²SCAN", "program": "our DFT code", "energy_above_hull_meV_per_atom": 0, "band_gap_eV": 1.56, "magnetic_order_without_4f_moments": "none"}, "notes_on_the_results": {"notes": ["At their nearest, the two edges' k-points lie 0.27 Å⁻¹ apart."]}, "run_times": {"this_property": ["Our DFT code, HSE06 single point with band energies (8 atoms, 64 k-points, bands at 1 k-point): 26 s on 16 vCPUs (AMD EPYC)."]}}